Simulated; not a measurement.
{"formula": "Sc4TiIn3", "space_group": "I4/mmm", "property": "relaxed structure and formation energy", "method": {"name": "r²SCAN", "program": "dft", "known_error": "On alloys and other crystals with few anions or none in our tests, it missed measured formation enthalpies by 0.05 eV per atom and volumes by 1.5% on average. Its competing phases and elements may have used any of our builds. Put on one zero, their energies agreed within 0.13 meV per atom in nine of ten, but about one magnetic run in fifty ended in another state."}, "notes": ["A learned potential took the relaxation's first steps, and DFT finished it. No distortion of lower symmetry was looked for, except any that an order of spins or orbitals brings, so the crystal may be unstable against one.", "The hull is built from a list of measured and predicted phases of these elements, in the same method. Most of those were relaxed by a learned potential and then loosely by DFT, which in a few left the potential's cell as it was.", "In our tests the cohesive energies of 22 transition metals missed by 0.4 eV per atom on average, and a compound carries its elements' errors in proportion.", "The states at the Fermi level are averaged over about 0.1 eV.", "A label such as In1 counts that element's sites, in the structure's order.", "The formation energy is relative to hcp Sc (ferromagnetic in r²SCAN, unlike the real metal; the moments lower that metal by about 40 meV per Sc atom), ω-Ti (lower in r²SCAN than its usual form) and tetragonal In.", "Our list of phases has no other structure of this formula, so none was compared.", "r²SCAN can give a metal moments that are too large, or that the real one lacks, and can choose the wrong order."], "caution": "Some of these results are doubtful; see the notes after them.", "values": {"formation_energy_eV_per_atom": -0.451, "energy_above_hull_meV_per_atom": 6, "cohesive_energy_eV_per_atom": 3.95, "band_gap_eV": 0.0, "states_at_fermi_level_per_eV_per_atom": 0.52, "unenhanced_sommerfeld_coefficient_mJ_per_K2_per_mol_of_atoms": 1.22, "density_g_per_cm3": 5.38, "volume_Å3_per_atom": 22.07, "magnetic_order": "antiferromagnetic", "kind_of_order_is_decided_in_this_method": false, "net_moment_μB_per_formula_unit": 0.0, "dimensions_of_bonding": 3, "is_polar": false, "nearest_neighbours_Å": {"Sc–In": 3.01, "Sc–Ti": 3.06}, "neighbours": {"Sc": "6 In (2 at 3.01, 2 at 3.06 and 2 at 3.12 Å), 2 Ti at 3.06 Å and 6 Sc (4 at 3.50, 1 at 3.59 and 1 at 3.61 Å)", "Ti": "8 Sc at 3.06 Å and 6 In (4 at 3.50 and 2 at 3.51 Å)", "In1": "8 Sc at 3.06 Å and 4 Ti at 3.50 Å", "In2": "8 Sc (4 at 3.01 and 4 at 3.12 Å), 4 In at 3.50 Å and 1 Ti at 3.51 Å"}, "lowest_mixture_of_other_formulas": [{"formula": "ScIn", "space_group": "P4/mmm", "share_of_atoms": 0.5, "formation_energy_eV_per_atom": -0.556, "structure_is_from": "the Materials Project"}, {"formula": "Sc2In", "space_group": "P6_3/mmc", "share_of_atoms": 0.375, "formation_energy_eV_per_atom": -0.477, "structure_is_from": "the Materials Project"}, {"formula": "Ti", "share_of_atoms": 0.125}], "energy_above_that_mixture_meV_per_atom": 6}, "structure": {"cell": {"a": 4.95, "c": 14.412}, "sites": [["Sc", "8g", 0, 0.5, 0.1247], ["Ti", "2a", 0, 0, 0], ["In", "2b", 0, 0, 0.5], ["In", "4e", 0, 0, 0.2438]], "relaxed_in": "r²SCAN", "before_relaxation": {"source": "a calculated one from the Alexandria database", "space_group": "I4/mmm", "cell": {"a": 4.979, "c": 14.255}, "sites": [["Sc", "8g", 0, 0.5, 0.1224], ["Ti", "2a", 0, 0, 0], ["In", "2b", 0, 0, 0.5], ["In", "4e", 0, 0, 0.2434]]}}, "notes_on_the_results": {"notes": ["The magnetic order is undecided, since the lowest states are too close to rank with confidence."]}, "run_times": {"relaxation_and_ground_state": ["The learned potential PET-MAD, first guess at the structure, which DFT may not use (8 atoms): 12 s on 4 vCPUs (Intel Xeon).", "r²SCAN single point, 7 runs (8 atoms): from 7 s (243 k-points, light settings) to 31 s (512 k-points, spin-polarised) on 4 vCPUs (AMD EPYC), summing to 1.9 min.", "r²SCAN single point, 6 runs (spin-polarised): from 8 s (16 atoms, 128 k-points, light settings) to 79 s (32 atoms, 128 k-points, light settings) on 16 vCPUs (AMD EPYC), summing to 2.7 min.", "r²SCAN relaxation (8 atoms, 243 k-points, spin-polarised, 6 steps): 14 s on 16 vCPUs (AMD EPYC).", "r²SCAN single point with band energies (16 atoms, 256 k-points, bands at 85 k-points, spin-polarised): 34 s on 16 vCPUs (AMD EPYC).", "Together these used 64 vCPU-minutes."]}}